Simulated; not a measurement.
{"series": "Permittivity and gap: rock-salt MgO with 1 Be for Mg in 16 formula units, as a (hkl) film at −2% biaxial strain", "what_changes": "the film's plane", "about": "These values are gathered from the members' own records, and the series may have further members that aren't given here. A pair of members is compared in the methods that have both. The methods disagree on it if two put it in opposite orders, each by more than any stated margin, and it's otherwise too close to tell if one is within that margin. Signs are counted likewise. A percentage is null where the mean size is within the margin. Agreement between methods doesn't show that they're right.", "quantities": [{"quantity": "1000 over the static permittivity normal to the film", "methods_and_checks": ["DFT in VASP at 0 K, in small ordered cells, from structures that the learned potential PET-MAD proposed. Each functional has its own relaxations. Of the checks against measurements that bear on such cells, r²SCAN+rVV10 passed 2 and missed 2, as the members' records say. It missed the check of changes with doping and alloying. A doped cell is one arrangement in one shape of cell, either of which can decide the sign of a change. Measured films of about Mg₁₃Be₃O₁₆ have a permittivity of 18 (Lee and others), nearly twice MgO's, which this method misses: r²SCAN+rVV10 gives about 9.6, against MgO's 9.5."], "members": [{"member": "(001)", "note": "By formal charges, its ions' shifts give a polarisation in µC/cm² of 10.1 in r²SCAN+rVV10, 9.7 in PBEsol and 9 in the LDA.", "r²SCAN+rVV10": 84.4, "PBEsol": 77.9, "LDA": 83.3}, {"member": "(111)", "note": "By formal charges, its ions' shifts give a polarisation in µC/cm² of 10.5 in r²SCAN+rVV10, 10.1 in PBEsol and 9.5 in the LDA.", "r²SCAN+rVV10": 101.2, "PBEsol": 94.1, "LDA": 97.4}], "agreement": {"margin": 0.8, "all methods": {"on_each_member's_sign": {"agree": 2, "disagree": 0}, "on_each_pair's_order": {"agree": 1, "disagree": 0}}, "PBEsol against r²SCAN+rVV10": {"on_each_member's_sign": {"agree": 2, "disagree": 0}, "on_each_pair's_order": {"agree": 1, "disagree": 0}, "mean_difference": -6.8, "mean_absolute_difference_as_percent_of_the_mean_size": 7.3, "mean_absolute_difference_in_changes_between_members_as_percent_of_their_mean_size": 3.6}, "LDA against r²SCAN+rVV10": {"on_each_member's_sign": {"agree": 2, "disagree": 0}, "on_each_pair's_order": {"agree": 1, "disagree": 0}, "mean_difference": -2.45, "mean_absolute_difference_as_percent_of_the_mean_size": 2.6, "mean_absolute_difference_in_changes_between_members_as_percent_of_their_mean_size": 16.1}}}, {"quantity": "1000 over the mean static permittivity", "methods_and_checks": ["DFT in VASP at 0 K, in small ordered cells, from structures that the learned potential PET-MAD proposed. Each functional has its own relaxations. Of the checks against measurements that bear on such cells, r²SCAN+rVV10 passed 2 and missed 2, as the members' records say. It missed the check of changes with doping and alloying. A doped cell is one arrangement in one shape of cell, either of which can decide the sign of a change. Measured films of about Mg₁₃Be₃O₁₆ have a permittivity of 18 (Lee and others), nearly twice MgO's, which this method misses: r²SCAN+rVV10 gives about 9.6, against MgO's 9.5."], "members": [{"member": "(001)", "note": "By formal charges, its ions' shifts give a polarisation in µC/cm² of 10.1 in r²SCAN+rVV10, 9.7 in PBEsol and 9 in the LDA.", "r²SCAN+rVV10": 100.1, "PBEsol": 92.3, "LDA": 94.4}, {"member": "(111)", "note": "By formal charges, its ions' shifts give a polarisation in µC/cm² of 10.5 in r²SCAN+rVV10, 10.1 in PBEsol and 9.5 in the LDA.", "r²SCAN+rVV10": 107.6, "PBEsol": 100.6, "LDA": 104.9}], "agreement": {"margin": 0.8, "all methods": {"on_each_member's_sign": {"agree": 2, "disagree": 0}, "on_each_pair's_order": {"agree": 1, "disagree": 0}}, "PBEsol against r²SCAN+rVV10": {"on_each_member's_sign": {"agree": 2, "disagree": 0}, "on_each_pair's_order": {"agree": 1, "disagree": 0}, "mean_difference": -7.4, "mean_absolute_difference_as_percent_of_the_mean_size": 7.1, "mean_absolute_difference_in_changes_between_members_as_percent_of_their_mean_size": 10.7}, "LDA against r²SCAN+rVV10": {"on_each_member's_sign": {"agree": 2, "disagree": 0}, "on_each_pair's_order": {"agree": 1, "disagree": 0}, "mean_difference": -4.2, "mean_absolute_difference_as_percent_of_the_mean_size": 4.0, "mean_absolute_difference_in_changes_between_members_as_percent_of_their_mean_size": 40.0}}}, {"quantity": "the permittivity between fields of ±1 MV/cm normal to the film", "methods_and_checks": ["DFT in VASP at 0 K, in small ordered cells, from structures that the learned potential PET-MAD proposed. Each functional has its own relaxations. For such cells it has no check against measurements. A doped cell is one arrangement in one shape of cell, either of which can decide the sign of a change."], "members": [{"member": "(001)", "r²SCAN+rVV10": 11.9, "PBEsol": 12.8, "LDA": 12.0}, {"member": "(111)", "r²SCAN+rVV10": 9.89, "PBEsol": 10.6, "LDA": 10.3}], "agreement": {"margin": 0.4, "all methods": {"on_each_member's_sign": {"agree": 2, "disagree": 0}, "on_each_pair's_order": {"agree": 1, "disagree": 0}}, "PBEsol against r²SCAN+rVV10": {"on_each_member's_sign": {"agree": 2, "disagree": 0}, "on_each_pair's_order": {"agree": 1, "disagree": 0}, "mean_difference": 0.805, "mean_absolute_difference_as_percent_of_the_mean_size": 7.4, "mean_absolute_difference_in_changes_between_members_as_percent_of_their_mean_size": 9.5}, "LDA against r²SCAN+rVV10": {"on_each_member's_sign": {"agree": 2, "disagree": 0}, "on_each_pair's_order": {"agree": 1, "disagree": 0}, "mean_difference": 0.255, "mean_absolute_difference_as_percent_of_the_mean_size": 2.3, "mean_absolute_difference_in_changes_between_members_as_percent_of_their_mean_size": 15.4}}}, {"quantity": "the gap, in eV", "methods_and_checks": ["DFT in VASP at 0 K, in small ordered cells, from structures that the learned potential PET-MAD proposed. Each functional has its own relaxations, but for the hybrids and any G₀W₀, which are on the r²SCAN+rVV10 structures. Of the checks against measurements that bear on such cells, HSE06 passed 1 and missed none, as the members' records say. A doped cell is one arrangement in one shape of cell, either of which can decide the sign of a change."], "members": [{"member": "(001)", "r²SCAN+rVV10": 5.87, "PBEsol": 4.78, "LDA": 5.2, "HSE06": 6.79, "dielectric-dependent hybrid": 8.23}, {"member": "(111)", "r²SCAN+rVV10": 5.81, "PBEsol": 4.73, "LDA": 5.15, "HSE06": 6.75, "dielectric-dependent hybrid": 8.19}], "agreement": {"margin": 0.02, "all methods": {"on_each_member's_sign": {"agree": 2, "disagree": 0}, "on_each_pair's_order": {"agree": 1, "disagree": 0}}, "PBEsol against r²SCAN+rVV10": {"on_each_member's_sign": {"agree": 2, "disagree": 0}, "on_each_pair's_order": {"agree": 1, "disagree": 0}, "mean_difference": -1.08, "mean_absolute_difference_as_percent_of_the_mean_size": 18.6, "mean_absolute_difference_in_changes_between_members_as_percent_of_their_mean_size": 16.7}, "LDA against r²SCAN+rVV10": {"on_each_member's_sign": {"agree": 2, "disagree": 0}, "on_each_pair's_order": {"agree": 1, "disagree": 0}, "mean_difference": -0.665, "mean_absolute_difference_as_percent_of_the_mean_size": 11.4, "mean_absolute_difference_in_changes_between_members_as_percent_of_their_mean_size": 16.7}, "HSE06 against r²SCAN+rVV10": {"on_each_member's_sign": {"agree": 2, "disagree": 0}, "on_each_pair's_order": {"agree": 1, "disagree": 0}, "mean_difference": 0.93, "mean_absolute_difference_as_percent_of_the_mean_size": 15.9, "mean_absolute_difference_in_changes_between_members_as_percent_of_their_mean_size": 33.3}, "dielectric-dependent hybrid against r²SCAN+rVV10": {"on_each_member's_sign": {"agree": 2, "disagree": 0}, "on_each_pair's_order": {"agree": 1, "disagree": 0}, "mean_difference": 2.37, "mean_absolute_difference_as_percent_of_the_mean_size": 40.6, "mean_absolute_difference_in_changes_between_members_as_percent_of_their_mean_size": 33.3}}}]}